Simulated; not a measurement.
{"formula": "Sr2Au3Zn4Al", "space_group": "P-4m2", "property": "plasma frequency and Fermi velocity", "method": {"name": "r²SCAN", "program": "The DFT code and BoltzTraP2 26.3.1", "known_error": "In our tests on 28 metals, its plasma frequencies missed the measured ones by 13% in the median and were mostly too high, most of all in the magnets Fe and FeSn, at 1.7 and 2.6 times the measured."}, "notes": ["BoltzTraP2 interpolated the bands from 1632 irreducible k-points. The sums over the Fermi surface are at 300 K, without spin–orbit coupling. The plasma frequency is Drude's, unscreened. All electrons are taken to have one mean free path λ, which isn't calculated. Correlations that make electrons heavier are left out."], "values": {"plasma_frequency_eV": 5.05, "rms_fermi_velocity_1e5_m_per_s": 6.53, "resistivity_times_mean_free_path_1e-16_ohm_m2": 14.0, "lowest_plasma_frequency_eV": 3.09, "highest_plasma_frequency_eV": 5.78, "resistivity_times_mean_free_path_along_best_axis_1e-16_ohm_m2": 10.7, "resistivity_times_mean_free_path_along_worst_axis_1e-16_ohm_m2": 36.1}, "structure": {"cell": {"a": 4.311, "c": 11.244}, "sites": [["Sr", "2g", 0, 0.5, 0.2503], ["Au", "1a", 0, 0, 0], ["Au", "2g", 0, 0.5, 0.6343], ["Zn", "1c", 0.5, 0.5, 0.5], ["Zn", "1d", 0, 0, 0.5], ["Zn", "2g", 0, 0.5, 0.8668], ["Al", "1b", 0.5, 0.5, 0]], "relaxed_in": "r²SCAN", "starting_structure": "a calculated one from the Alexandria database"}, "ground_state": {"method": "r²SCAN", "program": "dft", "energy_above_hull_meV_per_atom": 39, "magnetic_order": "none"}, "notes_on_the_results": {"notes": ["The plasma frequency is 5.78 eV in the ab plane and 3.09 along c, with a root mean square of 5.05. On their own k-mesh, these sums have 0.48 states per eV and atom at the Fermi level.", "The resistivity times λ is 10.7 × 10⁻¹⁶ Ω m² in the ab plane and 36.1 along c, with a harmonic mean of 14.0."]}, "run_times": {"this_property": ["r²SCAN single point with band energies (10 atoms, 256 k-points, bands at 50 k-points): 32 s on 4 vCPUs (AMD EPYC).", "r²SCAN single point with band energies, 9 runs (10 atoms, 256 k-points): from 16 s (bands at 105 k-points) to 40 s (bands at 320 k-points) on 16 vCPUs (AMD EPYC), summing to 4.5 min.", "BoltzTraP2, band interpolation and Boltzmann transport, 5 runs (10 atoms): from 6 s (9 bands, 50 irreducible k-points) to 27 s (10 bands, 1,632 irreducible k-points) on 4 vCPUs (AMD EPYC), summing to 65 s.", "Together these used 78 vCPU-minutes."]}}